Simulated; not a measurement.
{"formula": "BiFeSbO6", "space_group": "P312", "property": "plasma frequency and Fermi velocity", "method": {"name": "r²SCAN+U (U = 2.5 eV on Fe)", "program": "The DFT code and BoltzTraP2 26.3.1", "known_error": "In our tests on 28 metals, its plasma frequencies missed the measured ones by 13% in the median and were mostly too high, most of all in the magnets Fe and FeSn, at 1.7 and 2.6 times the measured."}, "notes": ["BoltzTraP2 interpolated the bands from 252 irreducible k-points. The sums over the Fermi surface are at 300 K, without spin–orbit coupling. The plasma frequency is Drude's, unscreened. All electrons are taken to have one mean free path λ, which isn't calculated. Correlations that make electrons heavier are left out.", "These figures depend on the U, and this method can leave a real Mott insulator metallic.", "These are the figures of the magnetic order that is given, and can change much with that order.", "The remaining notes are on the crystal's structure and ground state.", "r²SCAN+U can choose the wrong magnetic order, or give one to a crystal that really has none."], "caution": "The crystal's structure or ground state is in some doubt; see the notes after the results.", "values": {"plasma_frequency_eV": 1.94, "rms_fermi_velocity_1e5_m_per_s": 3.6, "resistivity_times_mean_free_path_1e-16_ohm_m2": 51.1, "lowest_plasma_frequency_eV": 1.8, "highest_plasma_frequency_eV": 2.19, "resistivity_times_mean_free_path_along_best_axis_1e-16_ohm_m2": 41.0, "resistivity_times_mean_free_path_along_worst_axis_1e-16_ohm_m2": 58.4, "spin_polarisation_of_current_percent": 26}, "structure": {"cell": {"a": 5.22, "c": 4.781}, "sites": [["Bi", "1a", 0, 0, 0], ["Fe", "1d", "1/3", "2/3", 0.5], ["Sb", "1f", "2/3", "1/3", 0.5], ["O", "6l", 0.3602, 0.0009, 0.2751]], "relaxed_in": "r²SCAN+U (U = 2.5 eV on Fe)", "starting_structure": "a calculated one, made by putting other elements into a structure from the Materials Project or the Crystallography Open Database and relaxing it with the learned potential PET-OMat"}, "ground_state": {"method": "r²SCAN+U", "program": "dft", "energy_above_hull_meV_per_atom": 62, "magnetic_order": "ferromagnetic"}, "notes_on_the_results": {"notes": ["The plasma frequency is 1.80 eV in the ab plane and 2.19 along c, with a root mean square of 1.94.", "The resistivity times λ is 58.4 × 10⁻¹⁶ Ω m² in the ab plane and 41.0 along c, with a harmonic mean of 51.1.", "The mean plasma frequency is 1.54 eV for the majority spin and 1.18 eV for the minority spin, which add in squares. In these sums the two spins have 0.04 and 0.10 states per eV and atom, with root-mean-square velocities of 5.09 and 2.65 × 10⁵ m/s. With one relaxation time, the current's spin polarisation is 26%, in favour of the majority spin.", "The remaining notes are on the crystal's structure and ground state.", "The crystal comes out as a metal with its U, which suits insulators: a U favours moments, and an order of charges or orbitals that would open a gap can be missed."]}, "run_times": {"this_property": ["r²SCAN+U single point with band energies, 3 runs (9 atoms, 1,584 k-points, spin-polarised): from 21 s (bands at 95 k-points) to 35 s (bands at 252 k-points) on 16 vCPUs (AMD EPYC), summing to 89 s.", "BoltzTraP2, band interpolation and Boltzmann transport, 2 runs (9 atoms, 4 bands): 3 s (95 irreducible k-points) and 3 s (252 irreducible k-points) on 4 vCPUs (Intel Xeon).", "Together these used 24 vCPU-minutes."]}}